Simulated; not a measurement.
{"formula": "Pb5Ge3O11", "space_group": "P3", "property": "spin–orbit splittings at the band edges", "method": {"name": "r²SCAN with spin–orbit coupling", "program": "dft", "known_error": "In our tests on 11 semiconductors with no atom heavier than tellurium, r²SCAN's split-off energies were typically 5% under the measured ones (in Carrier and Wei, arXiv:cond-mat/0403409), while its gaps are usually too narrow, and its spin splittings have had only one test against measurement (Sakano et al., arXiv:1205.3005)."}, "notes": ["The bands, and so the gap, were made self-consistent with spin–orbit coupling, with no atom moved.", "Coordinates of k are in the reciprocal axes of the conventional cell.", "The remaining notes are on the crystal's structure and ground state.", "The gap in r²SCAN is typically 20 to 30% too narrow, by our tests.", "With spin–orbit coupling a gap in r²SCAN is usually too narrow, so it needn't be nearer the real one than the gap without."], "caution": "The crystal's structure or ground state is in some doubt; see the notes after the results.", "structure": {"cell": {"a": 10.283, "c": 10.727}, "sites": [["Pb", "1a", 0, 0, 0], ["Pb", "1a", 0, 0, 0.3275], ["Pb", "1a", 0, 0, 0.6495], ["Pb", "1b", "1/3", "2/3", 0.3256], ["Pb", "1b", "1/3", "2/3", 0.6676], ["Pb", "1b", "1/3", "2/3", 0.9912], ["Pb", "3d", 0.3965, 0.0599, 0.5103], ["Pb", "3d", 0.408, 0.0804, 0.1437], ["Pb", "3d", 0.4119, 0.3394, 0.8488], ["Ge", "3d", 0.0556, 0.7165, 0.1695], ["Ge", "3d", 0.0529, 0.3274, 0.8325], ["Ge", "3d", 0.0645, 0.7091, 0.4728], ["O", "3d", 0.023, 0.6235, 0.3193], ["O", "3d", 0.0837, 0.8319, 0.8683], ["O", "3d", 0.1522, 0.5252, 0.8315], ["O", "3d", 0.1678, 0.4183, 0.1575], ["O", "3d", 0.1684, 0.1649, 0.4898], ["O", "3d", 0.1922, 0.1441, 0.1606], ["O", "3d", 0.1948, 0.4587, 0.4748], ["O", "3d", 0.2872, 0.0376, 0.6911], ["O", "3d", 0.3559, 0.094, 0.943], ["O", "3d", 0.4296, 0.4208, 0.0603], ["O", "3d", 0.4339, 0.4288, 0.5833]], "relaxed_in": "r²SCAN", "starting_structure": "a measured one from the Crystallography Open Database"}, "values": {"r²SCAN_gap_without_the_coupling_eV": 2.84, "r²SCAN_gap_with_the_coupling_eV": 2.7, "valence_top_at": "A", "conduction_bottom_at": "near k = (0.5, −0.38, 0.04)", "valence_spin_splitting_meV": 0, "valence_spin_splitting_coefficient_α_eV_Å": "under 0.05", "conduction_spin_splitting_meV": 64, "conduction_spin_splitting_coefficient_α_eV_Å": 0.38}, "measured": ["Measured: band gap 3.2 eV (single crystal, approximate)."], "ground_state": {"method": "r²SCAN", "program": "dft", "energy_above_hull_meV_per_atom": 0, "magnetic_order": "none"}, "notes_on_the_results": {"notes": ["Without the coupling, neither edge is a threefold level that lies clear of the other bands, so no split-off energy is given.", "Spins at the valence edge: the band's two branches lie within 1 meV of each other. Near A they have no splitting that is linear in k, or one with a coefficient under 0.05 eV Å. The fit gives about 0.011, which is too small to be resolved here.", "Spins at the conduction edge: the band's two branches lie 64 meV apart. The edge lies 0.092 Å⁻¹ from M, where time reversal makes them meet, and 11 meV lower than the band there. Near M they part by 2αk, with a linear coefficient α of 0.38 eV Å along [1 −2 0] and 0.09 across it. The spins keep mostly to one axis, roughly along [0 0 1]. Their component along it makes up 94% of their squared length, with each direction of k weighted by its splitting squared. Rashba's pattern makes up 42% of the spins' squared length, with the same weights.", "The remaining notes are on the crystal's structure and ground state.", "The ground state's band edges weren't searched for again with spin–orbit coupling, so its gap with that may be too wide."]}, "run_times": {"this_property": ["r²SCAN+SOC single point with band energies (57 atoms, 12 k-points, with a search for the band edges over many further k-points): 3.8 min on 16 vCPUs (AMD EPYC)."]}}